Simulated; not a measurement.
{"formula": "CsInMo2O8", "space_group": "P-3m1", "property": "lattice thermal conductivity", "of": {"temperature_K": 300}, "method": {"name": "harmonic phonons by finite displacements in r²SCAN", "program": "Our DFT code for the forces and phonopy 4.13 for the interpolation, with our own scripts for the force constants and sums", "known_error": "In our tests of r²SCAN, 11 of 136 crystals with a measured structure had an imaginary mode, and in 7 crystals whose lowest mode was at 20i to 73i cm⁻¹, VASP's lay within 9 cm⁻¹ of it."}, "notes": ["The remaining notes are on the crystal's structure and ground state.", "In a wide-gap oxide of Ti, V, Nb, Ta, Mo or W, the gap in r²SCAN is typically 0 to 15% below the measured edge of absorption, by our tests."], "caution": "Some of these results are doubtful; see the notes after them.", "values": {"conductivity_W_per_m_K": null}, "structure": {"cell": {"a": 5.88, "c": 8.112}, "sites": [["Cs", "1a", 0, 0, 0], ["In", "1b", 0, 0, 0.5], ["Mo", "2d", "1/3", "2/3", 0.2744], ["O", "2d", "1/3", "2/3", 0.0622], ["O", "6i", 0.1673, 0.8327, 0.342]], "relaxed_in": "r²SCAN", "starting_structure": "a calculated one from the Open Quantum Materials Database"}, "ground_state": {"method": "r²SCAN", "program": "our DFT code", "energy_above_hull_meV_per_atom": 0, "magnetic_order": "none"}, "notes_on_the_results": {"notes": ["No conductivity was calculated, since the Boltzmann equation needs every phonon to be real.", "There are imaginary modes at 3 of the 4 wavevectors that were calculated. The lowest calculated mode is 34i cm⁻¹ at Γ. It has 100% of its kinetic energy on O, and moves the atoms mostly perpendicular to c. O moves furthest. So the crystal would distort at 0 K, unless zero-point motion prevents it. Heat can make such a structure stable, which harmonic phonons can't show."]}, "run_times": {"this_property": ["Our DFT code, r²SCAN single point, 13 runs (12 atoms, 4×4×4 k-mesh): 20 to 55 s each on 4 vCPUs (Intel Xeon), summing to 6.8 min.", "Our DFT code, r²SCAN single point, 29 runs (24 atoms, 32 k-points): 10 to 25 s each on 16 vCPUs (Intel Xeon), summing to 7.4 min.", "Our DFT code, r²SCAN DFPT permittivity and Born charges with their ground state (12 atoms, 48 k-points, further k-points of its own for the field's response): 11 s on 16 vCPUs (Intel Xeon).", "phonopy, phonon spectrum and thermal properties from given force constants (12 atoms): 3 s on 4 vCPUs (AMD EPYC).", "phonopy, phonon density of states from given force constants (12 atoms): 3 s on 4 vCPUs (AMD EPYC).", "Together these used 2.5 vCPU-hours."]}}